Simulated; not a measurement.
{"subject": "A step of wet etching: the Si–O bond of Si(CH₂SiH₃)(OH)₂–OSiH₃, attacked in water by F⁻, with 3 further water molecules", "context": "The cluster is a free molecule that stands for one site of a low-k film or a silane's monolayer, with no lattice to hold it. The etchant is met in ammonium fluoride and buffered HF. Clusters and etchants are crossed systematically, so this needn't be a workable etch, and one step's rate isn't a film's etch rate.", "cluster_smiles": "O[Si:1](O)(C[SiH3])[O:2][SiH3]", "etchant_smiles": "[F-:3]", "numbered_atoms": "1 is the centre, 2 leaves it, and 3 or an atom like it attacks. Protons on N, O, S and halogens are free to move, so the names are of the starting forms.", "total_charge": -1, "method": {"search": "A learned potential (OrbMol-v2), with a correction for the solvent that we fitted to DFT, searched at random for the complexes, intermediates and saddles, with protons passing directly or by way of the other molecules. It kept only paths on which the named etchant breaks the named bond, though a water may bind the centre too, and which leave the cluster's other bonds whole. So an attack by another of the molecules, on another bond or on a capping group may be faster. Most of that search ran on a quicker network that we taught to copy the potential, which then refined the lowest. All structures are closed shells, so no path by way of radicals, or of the solid's own electrons and holes, was searched.", "structures_and_vibrations": "B3LYP-D4 in PySCF, in a C-PCM continuum of water with SMD's radii (but at least 2 Å for metals), then converged the lowest candidates, followed each saddle downhill to both its ends by relaxations in short steps, and gave the vibrations, by differences of its forces. Its basis is def2-SVP on H to F, and def2-TZVP on heavier atoms without the main groups' f functions, with diffuse functions on N, chalcogens and halogens. Every structure, vibration and energy here is from DFT or beyond. ", "energies": "Final energies are single points by PySCF, in the def2-TZVPD basis with density fitting, in SMD's continuum of water at 25 °C, with SMD18's radii for Br and I and at least 2 Å for each metal. Elements past Kr have def2's scalar-relativistic core potentials, and there is no other relativity, no spin–orbit coupling and no counterpoise correction. The second continuum is C-PCM, with 1.2 times the van der Waals radii (1.32 Å for H, and at least 2.4 Å for metals) and no surface tensions. The values in a vacuum are on the same structures. There most ions with two or more negative charges don't bind their last electrons, which only the basis holds in. CCSD(T) is a composite estimate of its basis limit in a vacuum, with ωB97M-V's solvation energy added: Hartree–Fock in quadruple zeta, MP2's correlation extrapolated from triple and quadruple zeta (both by PySCF), and Psi4's DLPNO-CCSD(T) less its local MP2 in triple zeta, with its normal cut-offs, but for a tight one on pairs and looser ones on triples. The bases are jun-cc-pV(n+d)Z for H, B to F and Al to Cl, cc-pwCVnZ for the d block, and aug-cc-pwCVnZ less its highest diffuse shell for the heavier p block, with core potentials from Cu on. The d block's outer cores and the heavier p block's d shells are correlated, and other cores are frozen. On 14 small reactions of ours, the local approximation was 0.014 eV (0.6% of their mean size) from canonical CCSD(T) on average, and at most 0.04 eV (3%), and bound every complex a little too weakly. ωB97M-V was repeated in def2-QZVPPD, as a check of the basis. Psi4 repeated ωB97M-V as a second code, with PCMSolver's IEF-PCM on the same spheres, in the median of five tilings. It began from PySCF's orbitals in a small basis, and took from PySCF SMD's surface tensions and any core potentials' integrals.", "charges_and_bond_orders": "Charges, Wiberg's bond orders (both in intrinsic atomic orbitals) and frontier levels are ωB97M-V's in SMD. Atoms are numbered by their lines in that point's own structure, and angles are in degrees.", "free_energies": "A free energy adds to each method's energy the zero-point and thermal terms of a rigid rotor and harmonic oscillator, with Grimme's free-rotor entropy for soft modes, at 1 mol/L. Each state is the lowest arrangement that was found for it, with no symmetry number or entropy of conformers, so values are for one bond. Changes of conformer and of hydrogen bonds, the moves of protons away from an intermediate's centre or within the reactants' and products' complexes, and a metal's uptake of water are all taken to be fast.", "barriers_and_rates": "The barrier is the largest rise in free energy along the path, from the separate reactants, their complex, or any intermediate that is reached before that rise's top. B3LYP-D4, with estimated thermal terms, judges which minima off the path are so reached. But where such a minimum seemed deep enough to raise the barrier, and its way in lay within about 30 kJ/mol of that top, ωB97M-V at 25 °C settles it for all methods. Every method's barrier is along the path that is lowest by ωB97M-V, which needn't be its own lowest. Rates are Eyring's, with no tunnelling or recrossing. The continuum is that of pure water at 25 °C at every temperature, which is a rough stand-in for a hot or concentrated bath, and its own entropy is counted in the energy. Bringing molecules together costs a gas's entropy here, so a barrier from the separate reactants probably grows too fast with temperature, by roughly 15 kJ/mol in 100 K, and these rates give no reliable activation energy."}, "known_errors": "These calculations missed their check against measurements, in every method. On 31 measured rates of molecules in water, ωB97M-V's barriers are 13 kJ/mol (17%) off on average, which is over a hundredfold in rate. It orders 49 of 53 clearly different pairs of molecules' rates rightly, but its differences are about as far off as the measured ones are large. Against 19 etch rates of Si, Ge and their compounds, each taken as one site's barrier, it's 27 kJ/mol (30%) off, and orders only 16 of 21 clear pairs rightly, so it doesn't predict selectivities. Its 22 activation energies are 30 kJ/mol (51%) too low on average. No molecule tested an oxidation, fluoride's attack on Si, or any bond of Si or Ge but Si–O, and nothing tested HfO₂, ZrO₂, a low-k film or any III–V compound but AlN. For Si–O bonds, ωB97M-V's barriers are 13 kJ/mol (19%) too high on average for four methylsiloxanes with H₃O⁺ and OH⁻, but 30 (30%) too low against six etch rates of silica. In our own tests, three new searches in place of the one, with an earlier and less thorough way of following them up, moved 102 barriers by 4 kJ/mol (6%) on average, 13 of them by over 10, and by at most 26. Converging and vibrating the structures again in a triple-zeta basis on every atom moved 21 smaller cases' barriers by 1.2 kJ/mol (1.4%) on average, and by at most 4. The forces leave out the grid's response. Adding it, on a finer grid, moved 34 structures' free energies by 0.3 kJ/mol on average (0.4% of a typical barrier), and by at most 3.", "separate_reactants": {"about": "The zero of every level is the cluster alone at 1 mol/L, and the etchant together with its waters at 1 mol/L, each in the continuum.", "cluster": {"centre": "Si2", "centre's_charge": 1.86, "centre's_neighbours": [{"atoms": "Si2–O6", "group": "O(Si), which leaves", "length_ang": 1.63, "bond_order": 0.72, "charge": -1.02, "hydrogen_bonds_accepted": 0}, {"atoms": "Si2–O1", "group": "OH", "length_ang": 1.647, "bond_order": 0.75, "charge": -0.91, "hydrogen_bonds_accepted": 0, "angle_from_the_leaving_atom": 110}, {"atoms": "Si2–O3", "group": "OH", "length_ang": 1.649, "bond_order": 0.75, "charge": -0.91, "hydrogen_bonds_accepted": 0, "angle_from_the_leaving_atom": 103}, {"atoms": "Si2–C4", "group": "CH₂(Si)", "length_ang": 1.844, "bond_order": 0.77, "charge": -1.15, "angle_from_the_leaving_atom": 112}], "highest_filled_eV": -10.76, "lowest_empty_eV": 0.75}, "etchant_with_its_waters": {"molecules": "F⁻ + 3 H₂O", "highest_filled_eV": -11.043, "imaginary_modes_counted_as_real_per_cm": ["44i"]}}, "mechanism": "associative: the centre takes a new group, and the bond breaks afterwards", "lowest_path_found": [{"point": "the reactants' complex", "molecules": "Si₃CH₁₀O₃ + F⁻ + 3 H₂O", "free_energy_at_25_C_kJ_per_mol": {"ωB97M-V": 19.7, "PBE0-D3(BJ)": 15.2, "r²SCAN-D4": 9.7, "LC-ωPBE-D3(BJ)": 24.6, "ωB97M-V in C-PCM": 13.5}, "energy_without_thermal_terms_by_ωB97M-V_kJ_per_mol": -58.9, "centre": "Si2", "centre's_charge": 1.81, "centre's_neighbours": [{"atoms": "Si2–O6", "group": "O(Si), which leaves", "length_ang": 1.662, "bond_order": 0.67, "charge": -1.01, "hydrogen_bonds_accepted": 1}, {"atoms": "Si2–O1", "group": "OH", "length_ang": 1.631, "bond_order": 0.81, "charge": -0.95, "hydrogen_bonds_accepted": 0, "angle_from_the_leaving_atom": 108}, {"atoms": "Si2–O3", "group": "OH", "length_ang": 1.639, "bond_order": 0.78, "charge": -0.94, "hydrogen_bonds_accepted": 0, "angle_from_the_leaving_atom": 108}, {"atoms": "Si2–C4", "group": "CH₂(Si)", "length_ang": 1.848, "bond_order": 0.79, "charge": -1.13, "angle_from_the_leaving_atom": 110}], "imaginary_modes_counted_as_real_per_cm": ["5i"]}, {"point": "saddle 1", "what": "Between the two ends of its descents, Si2–F8 forms.", "unstable_mode_per_cm": "123i", "that_mode_mostly_changes": ["Si2–F8"], "free_energy_at_25_C_kJ_per_mol": {"ωB97M-V": 42.7, "PBE0-D3(BJ)": 51.4, "r²SCAN-D4": 38.2, "LC-ωPBE-D3(BJ)": 55.7, "ωB97M-V in C-PCM": 40.5}, "energy_without_thermal_terms_by_ωB97M-V_kJ_per_mol": -35.5, "centre": "Si2", "centre's_charge": 1.8, "centre's_neighbours": [{"atoms": "Si2–O6", "group": "O(Si), which leaves", "length_ang": 1.701, "bond_order": 0.6, "charge": -1.04, "hydrogen_bonds_accepted": 0}, {"atoms": "Si2–O1", "group": "OH", "length_ang": 1.672, "bond_order": 0.71, "charge": -0.92, "hydrogen_bonds_accepted": 0, "angle_from_the_leaving_atom": 94}, {"atoms": "Si2–O3", "group": "OH", "length_ang": 1.658, "bond_order": 0.75, "charge": -0.91, "hydrogen_bonds_accepted": 0, "angle_from_the_leaving_atom": 97}, {"atoms": "Si2–C4", "group": "CH₂(Si)", "length_ang": 1.868, "bond_order": 0.74, "charge": -1.11, "angle_from_the_leaving_atom": 100}, {"atoms": "Si2–F8", "group": "F", "length_ang": 2.151, "bond_order": 0.23, "charge": -0.65, "hydrogen_bonds_accepted": 2, "angle_from_the_leaving_atom": 174}]}, {"point": "intermediate 1", "what": "an adduct", "molecules": "Si₃CH₁₀O₃F⁻ + 3 H₂O", "free_energy_at_25_C_kJ_per_mol": {"ωB97M-V": 38.5, "PBE0-D3(BJ)": 44.9, "r²SCAN-D4": 34.7, "LC-ωPBE-D3(BJ)": 49.9, "ωB97M-V in C-PCM": 34.0}, "energy_without_thermal_terms_by_ωB97M-V_kJ_per_mol": -46.7, "centre": "Si2", "centre's_charge": 1.8, "centre's_neighbours": [{"atoms": "Si2–O6", "group": "O(Si), which leaves", "length_ang": 1.758, "bond_order": 0.54, "charge": -1.05, "hydrogen_bonds_accepted": 0}, {"atoms": "Si2–O1", "group": "OH", "length_ang": 1.702, "bond_order": 0.67, "charge": -0.87, "hydrogen_bonds_accepted": 1, "angle_from_the_leaving_atom": 90}, {"atoms": "Si2–O3", "group": "OH", "length_ang": 1.702, "bond_order": 0.67, "charge": -0.89, "hydrogen_bonds_accepted": 1, "angle_from_the_leaving_atom": 90}, {"atoms": "Si2–C4", "group": "CH₂(Si)", "length_ang": 1.88, "bond_order": 0.74, "charge": -1.1, "angle_from_the_leaving_atom": 95}, {"atoms": "Si2–F8", "group": "F", "length_ang": 1.788, "bond_order": 0.43, "charge": -0.64, "hydrogen_bonds_accepted": 1, "angle_from_the_leaving_atom": 174}]}, {"point": "saddle 2", "what": "Between the two ends of its descents, Si2–O6 breaks.", "unstable_mode_per_cm": "169i", "that_mode_mostly_changes": ["Si2–O6"], "free_energy_at_25_C_kJ_per_mol": {"ωB97M-V": 64.9, "PBE0-D3(BJ)": 68.7, "r²SCAN-D4": 57.9, "LC-ωPBE-D3(BJ)": 75.9, "ωB97M-V in C-PCM": 62.4}, "energy_without_thermal_terms_by_ωB97M-V_kJ_per_mol": -17.8, "centre": "Si2", "centre's_charge": 1.84, "centre's_neighbours": [{"atoms": "Si2–O6", "group": "O(Si), which leaves", "length_ang": 2.327, "bond_order": 0.21, "charge": -1.03, "hydrogen_bonds_accepted": 2}, {"atoms": "Si2–O1", "group": "OH", "length_ang": 1.657, "bond_order": 0.75, "charge": -0.9, "hydrogen_bonds_accepted": 0, "angle_from_the_leaving_atom": 81}, {"atoms": "Si2–O3", "group": "OH", "length_ang": 1.654, "bond_order": 0.73, "charge": -0.9, "hydrogen_bonds_accepted": 1, "angle_from_the_leaving_atom": 84}, {"atoms": "Si2–C4", "group": "CH₂(Si)", "length_ang": 1.861, "bond_order": 0.77, "charge": -1.11, "angle_from_the_leaving_atom": 87}, {"atoms": "Si2–F8", "group": "F", "length_ang": 1.667, "bond_order": 0.54, "charge": -0.63, "hydrogen_bonds_accepted": 0, "angle_from_the_leaving_atom": 173}]}, {"point": "the products' complex", "molecules": "Si₂CH₇O₂F + SiH₃O⁻ + 3 H₂O", "free_energy_at_25_C_kJ_per_mol": {"ωB97M-V": 37.4, "PBE0-D3(BJ)": 30.8, "r²SCAN-D4": 20.3, "LC-ωPBE-D3(BJ)": 47.8, "ωB97M-V in C-PCM": 29.5}, "energy_without_thermal_terms_by_ωB97M-V_kJ_per_mol": -37.9, "centre": "Si2", "centre's_charge": 1.86, "centre's_neighbours": [{"atoms": "Si2–O6", "group": "O(Si), which leaves", "length_ang": 3.62, "bond_order": 0, "charge": -1.03, "hydrogen_bonds_accepted": 3}, {"atoms": "Si2–O1", "group": "OH", "length_ang": 1.619, "bond_order": 0.83, "charge": -0.96, "hydrogen_bonds_accepted": 0}, {"atoms": "Si2–O3", "group": "OH", "length_ang": 1.632, "bond_order": 0.8, "charge": -0.94, "hydrogen_bonds_accepted": 0}, {"atoms": "Si2–C4", "group": "CH₂(Si)", "length_ang": 1.84, "bond_order": 0.8, "charge": -1.14}, {"atoms": "Si2–F8", "group": "F", "length_ang": 1.645, "bond_order": 0.57, "charge": -0.59, "hydrogen_bonds_accepted": 1}]}], "barrier": {"at_25_C_kJ_per_mol": {"ωB97M-V": 64.9, "PBE0-D3(BJ)": 68.7, "r²SCAN-D4": 57.9, "LC-ωPBE-D3(BJ)": 75.9, "ωB97M-V in C-PCM": 62.4}, "range_over_the_methods_kJ_per_mol": 18.0, "that_range_as_percent_of_ωB97M-V's_barrier": 28, "by_ωB97M-V_it_runs": "from the separate reactants to saddle 2", "its_parts_by_ωB97M-V_kJ_per_mol": {"energy_in_a_vacuum": -94.9, "the_continuum": 77.2, "zero_point_energy": 17.3, "thermal_enthalpy": -6.5, "minus_T_times_entropy": 71.9}, "the_same_rise_by_the_structures'_B3LYP-D4_kJ_per_mol": 80.4, "the_same_rise_in_repeats_kJ_per_mol": {"ωB97M-V/def2-QZVPPD": 67.0, "ωB97M-V by Psi4": 64.8}}, "rates": [{"celsius": 25, "barrier_by_ωB97M-V_kJ_per_mol": 64.9, "log10_of_the_rate_per_second_with_1_mol_per_L_of_etchant": {"ωB97M-V": 1.4, "PBE0-D3(BJ)": 0.8, "r²SCAN-D4": 2.7, "LC-ωPBE-D3(BJ)": -0.5, "ωB97M-V in C-PCM": 1.9}, "log10_of_the_dilute_rate_constant_from_the_separate_reactants_by_ωB97M-V_L_per_mol_s": 1.4}, {"celsius": 80, "barrier_by_ωB97M-V_kJ_per_mol": 77.4, "log10_of_the_rate_per_second_with_1_mol_per_L_of_etchant": {"ωB97M-V": 1.4, "PBE0-D3(BJ)": 0.9, "r²SCAN-D4": 2.5, "LC-ωPBE-D3(BJ)": -0.2, "ωB97M-V in C-PCM": 1.8}}], "net_reaction": {"about": "That bond's reaction with the neutral reagent, between separate molecules in the continuum with no explicit water, each at 1 mol/L but for water, which is pure. Against eight measured equilibria, ωB97M-V's net reactions are 28 kJ/mol (109%) too favourable for the four in which HF replaces a borate's OH, and 6 (47%) off on average for the rest. Against the NBS tables (Wagman et al., J. Phys. Chem. Ref. Data 11, Suppl. 2, 1982), ωB97M-V in SMD hydrates a lone HF 14 kJ/mol (43%) too weakly, and a water 4 kJ/mol (16%) too strongly, which by itself makes the side with HF too high.", "smiles": "F + O[Si](O)(C[SiH3])O[SiH3] >> O[SiH3] + O[Si](O)(F)C[SiH3]", "free_energy_at_25_C_kJ_per_mol": {"ωB97M-V": -32.7, "PBE0-D3(BJ)": -29.9, "r²SCAN-D4": -35.2, "LC-ωPBE-D3(BJ)": -28.5, "CCSD(T)": -30.5, "ωB97M-V in C-PCM": -30.2}, "energy_without_thermal_terms_by_ωB97M-V_kJ_per_mol": -24.3}, "starts_in_the_search": 9825, "series": ["Si(OH)₂R–OSiH₃, in which what changes is the group R on the centre", "Si(CH₂SiH₃)(OH)₂–OSiH₃ with each etchant"], "structures_ang": {"the separate cluster": ["O -1.014 1.375 -1.493", "Si -0.791 0.873 0.060", "O -1.756 1.722 1.092", "C -1.087 -0.947 0.074", "Si -0.085 -1.966 -1.141", "O 0.716 1.238 0.562", "Si 2.195 0.814 1.136", "H -0.946 2.319 -1.699", "H -2.714 1.701 0.945", "H -0.874 -1.316 1.093", "H -2.158 -1.138 -0.118", "H 1.363 -1.646 -1.023", "H -0.506 -1.691 -2.538", "H -0.257 -3.418 -0.878", "H 2.598 1.795 2.171", "H 2.138 -0.544 1.731", "H 3.178 0.829 0.027"], "the reactants' complex": ["O 0.369 -1.753 -0.367", "Si 0.109 -0.192 -0.764", "O -1.435 0.286 -0.491", "C 0.486 0.066 -2.554", "Si 0.092 1.755 -3.263", "O 1.101 0.754 0.176", "Si 2.408 1.757 0.146", "F 0.182 -2.532 2.042", "O 0.279 -0.074 2.933", "O -2.369 0.003 2.021", "O -2.396 -2.771 2.142", "H 0.305 -2.066 0.591", "H -1.817 0.195 0.425", "H 1.560 -0.136 -2.717", "H -0.069 -0.687 -3.141", "H -1.375 1.980 -3.323", "H 0.688 2.833 -2.428", "H 0.638 1.894 -4.638", "H 3.289 1.405 1.284", "H 1.963 3.164 0.287", "H 3.149 1.599 -1.129", "H 0.289 -1.037 2.679", "H 0.657 0.367 2.152", "H -2.529 -0.971 2.059", "H -1.495 0.098 2.467", "H -2.681 -3.186 1.314", "H -1.397 -2.750 2.094"], "saddle 1": ["O -0.528 -1.900 -0.950", "Si -0.704 -0.400 -0.234", "O -0.435 0.963 -1.138", "C -0.545 -0.272 1.623", "Si -0.604 -1.916 2.505", "O -2.398 -0.396 -0.378", "Si -3.559 0.730 -0.569", "F 1.439 -0.576 -0.195", "O 2.717 -0.377 -2.483", "O 2.765 1.387 0.915", "O 2.071 2.256 -1.680", "H 0.402 -2.170 -0.975", "H 0.473 1.311 -1.248", "H 0.389 0.231 1.916", "H -1.386 0.334 2.001", "H -0.556 -1.740 3.983", "H 0.543 -2.782 2.125", "H -1.856 -2.656 2.189", "H -3.626 1.228 -1.969", "H -4.871 0.118 -0.233", "H -3.346 1.900 0.326", "H 2.136 -0.703 -3.186", "H 2.221 -0.546 -1.640", "H 2.206 1.775 1.605", "H 2.251 0.603 0.584", "H 2.400 1.450 -2.133", "H 2.402 2.149 -0.761"], "intermediate 1": ["O -0.941 0.778 -0.989", "Si -0.198 0.222 0.438", "O 1.458 -0.171 0.441", "C -1.155 0.212 2.056", "Si -0.179 -0.480 3.487", "O -0.591 -1.437 0.009", "Si -1.851 -2.192 -0.683", "F 0.334 1.902 0.738", "O 2.666 0.643 -1.975", "O 0.288 0.010 -3.324", "O 1.842 3.218 -1.139", "H -0.926 1.743 -1.073", "H 1.577 -1.125 0.319", "H -1.474 1.229 2.334", "H -2.059 -0.411 1.953", "H 1.013 0.356 3.791", "H 0.299 -1.861 3.207", "H -0.998 -0.544 4.730", "H -3.158 -1.619 -0.255", "H -1.799 -2.130 -2.170", "H -1.833 -3.628 -0.294", "H 1.919 0.386 -2.562", "H 2.353 0.355 -1.088", "H -0.224 0.227 -2.507", "H 0.136 -0.936 -3.467", "H 2.218 2.410 -1.551", "H 1.284 2.847 -0.425"], "saddle 2": ["O -1.951 1.380 -0.502", "Si -1.478 -0.208 -0.472", "O -0.425 -0.743 -1.630", "C -1.641 -1.191 1.100", "Si -0.572 -2.721 1.239", "O 0.422 0.753 0.467", "Si 0.708 1.138 2.016", "F -2.837 -0.753 -1.270", "O 2.236 -0.630 -0.843", "O 0.091 1.359 -3.527", "O 1.192 2.648 -1.299", "H -1.280 1.970 -0.129", "H 0.537 -0.762 -1.424", "H -1.460 -0.564 1.987", "H -2.690 -1.530 1.171", "H 0.875 -2.407 1.148", "H -0.900 -3.685 0.155", "H -0.808 -3.403 2.539", "H 1.010 -0.055 2.862", "H -0.456 1.825 2.653", "H 1.877 2.058 2.136", "H 2.435 -1.444 -0.357", "H 1.680 -0.085 -0.216", "H -0.187 0.556 -3.044", "H 0.943 1.952 -0.630", "H 2.161 2.648 -1.312", "H 0.517 1.892 -2.817"], "the products' complex": ["O -0.730 0.234 0.643", "Si 0.354 1.418 0.434", "O 0.530 1.876 -1.123", "C 0.011 2.864 1.518", "Si -0.321 2.520 3.332", "O -1.015 -1.519 -1.179", "Si -2.454 -2.025 -1.709", "F 1.815 0.816 0.894", "O 0.820 -0.290 -2.660", "O 0.903 -3.111 -0.336", "O 2.858 -1.284 -0.941", "H -0.869 -0.480 -0.088", "H 0.644 1.138 -1.790", "H 0.867 3.559 1.450", "H -0.866 3.399 1.110", "H -0.474 3.795 4.080", "H 0.799 1.758 3.943", "H -1.568 1.731 3.502", "H -2.642 -3.498 -1.530", "H -2.654 -1.750 -3.165", "H -3.588 -1.363 -0.994", "H 1.635 -0.635 -2.234", "H 0.090 -0.797 -2.199", "H 0.125 -2.545 -0.633", "H 0.766 -3.254 0.612", "H 2.752 -0.579 -0.281", "H 2.212 -1.979 -0.657"]}, "run_times": ["search by a learned potential (OrbMol-v2) plus a model of solvation (27 atoms): 845 s on 32 vCPUs (Intel Xeon).", "convergence of saddles, with the descents to their ends, by B3LYP-D4 in C-PCM water, in PySCF, 2 runs (27 atoms): 540 to 564 s each on 8 vCPUs (AMD EPYC).", "relaxation of the lowest candidates by B3LYP-D4 in C-PCM water, in PySCF, 4 runs (17 to 27 atoms): 210 to 480 s each on 8 vCPUs (AMD EPYC, Intel Xeon).", "vibrations by B3LYP-D4 in C-PCM water, in PySCF, 6 runs (17 to 27 atoms): 221 to 1,164 s each on 16 vCPUs (AMD EPYC, Intel Xeon).", "search by a learned potential (OrbMol-v2) plus a model of solvation, 3 runs (10 to 17 atoms): 39 to 170 s each on 16 vCPUs (AMD EPYC, Intel Xeon).", "relaxation of the lowest candidates by B3LYP-D4 in C-PCM water, in PySCF, 4 runs (2 to 13 atoms): 12 to 165 s each on 4 vCPUs (AMD EPYC, Intel Xeon).", "vibrations by B3LYP-D4 in C-PCM water, in PySCF, 4 runs (2 to 13 atoms): 7 to 311 s each on 4 vCPUs (AMD EPYC, Intel Xeon).", "search by a learned potential (OrbMol-v2) plus a model of solvation, 2 runs (2 to 6 atoms): 11 to 18 s each on 4 vCPUs (AMD EPYC).", "def2-TZVPD single points in PySCF, in four functionals in SMD water, and in ωB97M-V also in C-PCM and a vacuum, 10 runs (2 to 27 atoms): 11 to 970 s each on 4 vCPUs (AMD EPYC, Intel Xeon).", "ωB97M-V/def2-QZVPPD single point in SMD water, in PySCF, 5 runs (27 atoms): 230 to 293 s each on 16 vCPUs (AMD EPYC, Intel Xeon).", "ωB97M-V/def2-QZVPPD single point in SMD water, in PySCF (17 atoms): 113 s on 8 vCPUs (Intel Xeon).", "ωB97M-V/def2-QZVPPD single point in SMD water, in PySCF (10 atoms): 50 s on 4 vCPUs (AMD EPYC)."]}